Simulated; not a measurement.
{"formula": "Y2AgAl8", "space_group": "P4/mmm", "property": "orbital make-up of the electronic states", "method": {"name": "r²SCAN, with Löwdin's projections of the states", "program": "our DFT code", "known_error": "In our tests on 61 crystals, our DFT code and VASP agreed within 0.05 eV on a centre and 1 point on a share nine times in ten, but another choice of orbitals often changes a share by 10 to 60% of itself, and typically moves a centre by 0.1 eV, or by 0.3 for an early metal's d and 0.7 for a metal's p."}, "notes": ["Our DFT code projects the states on free atoms' orbitals, made orthogonal by Löwdin's method, and our own script averages over energy, so counts and shares are approximate.", "A shell's centre is the mean energy of the middle 80% of its filled states, over all its element's atoms, and its marks are the means around their 10% and 90% points. Its count includes its share of the bonds, so a formally empty shell has one too.", "Energies are from the Fermi level, and states are counted down to −12 eV, or −17 for Y 4d and Al 3p. A shell may have gaps between its marks, so its centre is a mean and needn't be a level. Weight in a distant band can pull a mark far out, and the centre too.", "Densities of states are of both spins, and are converged to about 5%, except beside narrow peaks and in dips. Those at the Fermi level are averaged over about 0.1 eV, so beside a steep edge they take in its tail.", "The rest of the states lies in shells that aren't named, such as most elements' outer s, or in no orbital, as between the atoms. Most metals' empty p shells aren't projected on, so their neighbours' counts and shares take in part of that weight.", "The d shell of Y is wide enough to take in part of the neighbours' states, so its weight in the filled states and at the Fermi level can be too high."], "structure": {"cell": {"a": 4.325, "c": 11.185}, "sites": [["Y", "2g", 0, 0, 0.3145], ["Ag", "1a", 0, 0, 0], ["Al", "2e", 0, 0.5, 0.5], ["Al", "2h", 0.5, 0.5, 0.3065], ["Al", "4i", 0, 0.5, 0.131]], "relaxed_in": "r²SCAN", "starting_structure": "a calculated one from the Alexandria database"}, "values": {"filled_shells": {"Y 4d": {"electrons_per_atom": 2.7, "centre_eV": -2.67, "lower_mark_eV": -6.0, "upper_mark_eV": -0.6}, "Ag 4d": {"electrons_per_atom": 9.6, "centre_eV": -7.02, "lower_mark_eV": -7.7, "upper_mark_eV": -5.8}, "Al 3p": {"electrons_per_atom": 2.1, "centre_eV": -3.53, "lower_mark_eV": -7.5, "upper_mark_eV": -1.0}}, "states_at_the_fermi_level_per_eV_per_atom": 0.34, "mean_states_per_eV_per_atom_in_ranges_from_the_fermi_level": {"−1.5 to 0 eV": 0.29, "−0.3 to 0 eV": 0.29, "0 to 0.3 eV": 0.37, "0 to 1.5 eV": 0.42}, "shares_at_the_fermi_level_percent": {"Al 3p": 51, "Y 4d": 25, "Ag 4d": 2, "the rest": 22}, "states_at_the_fermi_level_per_eV_per_atom_of_its_element": {"Y 4d": 0.47, "Ag 4d": 0.084, "Al 3p": 0.23}}, "ground_state": {"method": "r²SCAN", "program": "our DFT code", "energy_above_hull_meV_per_atom": 72, "magnetic_order": "none"}, "notes_on_the_results": {"notes": ["Within 1.5 eV of the Fermi level the density of states, per eV and atom and averaged over about 0.1 eV, is highest (0.49) at +1.35 eV. Within 1.5 eV of the Fermi level it is lowest (0.25) at −0.80 eV."]}, "run_times": {"this_property": ["Our DFT code, r²SCAN single point with density of states (11 atoms, 256 k-points, 1,350-point k-mesh for the density of states): 9 s on 16 vCPUs (AMD EPYC)."]}}